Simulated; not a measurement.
{"material": "amorphous SiZrO₄ on monolayer WSe₂", "family": "amorphous insulators on monolayer channels", "design": {"channel": "WSe2", "host": "Si", "guest": "Zr", "share": 0.5, "nitrogen": 0}, "what": "band alignment of amorphous SiZrO₄ and monolayer WSe₂, as the mean of 15 stacks", "method": "A stack is periodic, with one perfect trigonal prismatic sheet of 12 formula units between the two faces of a film of the insulator. The film was melted and quenched alone by the learned potential PET-MAD, with every mass set to 25 u, and four hydrogens on each face, which extra anions balance (two H₂O in an oxide). Restraints kept it within 21 Å, the anions apart, and each hydrogen on an anion near its face. That potential, with D3's dispersion, laid the sheet on the film and set the stack's height. Then r²SCAN+rVV10 relaxed its atoms for up to about eight steps at Γ, and r²SCAN at one other k-point lined up the sheet and the film's middle by the potentials at their atoms. The insulator's edges are medians over 6 cells of the glass alone, which PET-MAD quenched and r²SCAN relaxed. They are from PBE0 with 1/ε∞ of exact exchange, in one snapshot of PET-MAD's zero-point and 300 K vibrations. The sheet is cut from the 2H crystal, as r²SCAN+rVV10 relaxes that. Its edges are the free sheet's in HSE06, each moved as spin–orbit coupling moves r²SCAN's. The code is our DFT code, but for the crystal, the spin–orbit shifts and the glass's ε∞, which are VASP's. The optical permittivity is from r²SCAN in VASP.", "check_against_measurements": {"summary": "This method failed its check, against 20 barriers for holes by photoemission on MoS₂ and WS₂ of one or more layers. A change of insulator was 1.31 eV off (root mean square), where 0.5 was allowed and predicting no change gives 1.28. The values were 1.0 eV off, and the worst, one each of TiO₂ and ZnO, 2.5 eV. Three changes of channel on silica were 0.95 eV off, against 0.57. Six conduction edges by internal photoemission were from 0.4 eV too low to 1.4 eV too high. These figures are from before hydrogen was tethered to the anions in the melt. The channel's gap, which the barrier for electrons subtracts, is unchecked, as are the density, the permittivity and the bonds.", "properties": {}}, "caveats": ["The barriers rest on the dipoles of the film's faces, which the potential and the assumed amount of hydrogen set, and the standard errors leave that out. The potential feels no long-range field, and nothing keeps a film unpolarised. So a stack's barriers are for the film's middle, between faces whose own can differ by 2 eV. An insulator that is grown on a sheet may meet it quite differently, and its screening of the sheet's gap isn't included.", "A stack has a gap if r²SCAN gives it over 0.3 eV at its one k-point. The others are averaged in, and the mean is unsound if they are the majority.", "By our own rule, a cell is partly crystallised if its cations' strongest Bragg peak is over half a perfect crystal's. Glassy ones have 0.15 to 0.4 of it, and some lie between.", "The hybrid's gaps of these glasses can miss those of real films by about 2 eV either way. Silica's is 9.9 eV against a measured 8.9 (Afanas'ev and Stesmans, 2000).", "The quick quench leaves defects in some films, such as molecules of water, or silicon with under four anions."], "against_photoemission": "This very pair wasn't compared. In the check's SiO₂ on multilayer WSe₂, the insulator's conduction edge over the channel's valence edge is 0.41 eV below one group's measured value. This design may miss by another amount.", "percent_of_stacks_with_a_gap": 100.0, "channel_gap_ev": 1.763, "values": {"electron_barrier_ev": 1.36, "hole_barrier_ev": 4.186, "insulator_gap_ev": 7.309, "density_g_cm3": 3.39, "optical_permittivity": 2.972}, "standard_errors_of_sampling": {"electron_barrier_ev": 0.104, "hole_barrier_ev": 0.104, "insulator_gap_ev": 0.069, "density_g_cm3": 0.049, "optical_permittivity": 0.041}, "standard_deviation_between_stacks_ev": 0.362, "with_the_glass_edges_from": {"r2scan": {"electron_barrier_ev": 0.378, "hole_barrier_ev": 2.595}, "hse06": {"electron_barrier_ev": 0.738, "hole_barrier_ev": 3.364}, "dielectric_dependent_pbe0_at_rest": {"electron_barrier_ev": 1.422, "hole_barrier_ev": 4.312}}, "partly_crystallised_but_counted_with_the_rest": {"stacks": "0 of 15", "cells_of_the_glass": "0 of 6"}, "estimate_for_four_sheets": {"how": "No such stack was calculated. Four free sheets' edges are placed by the potentials at their outermost sheet's atoms, in the monolayer's line-up. They are from a 6×6 k-mesh, which can widen the gap by about 0.1 eV.", "electron_barrier_ev": 1.476, "hole_barrier_ev": 4.243, "channel_gap_ev": 1.59}, "definitions": "The barrier for holes is the channel's valence edge less the insulator's, and that for electrons is the insulator's conduction edge less the channel's. By our own rule, the glass's valence edge passes over one filled level for every 20 anions, which in oxides usually puts it 0.2 to 0.7 eV under the highest, and with nitrogen can put it further. Its conduction edge passes over up to as many empty levels that are spread over fewer than ten atoms.", "run_times": ["r²SCAN and HSE06 on the channel in our DFT code, 2 runs (3 to 12 atoms): 24 to 45 s each on 16 vCPUs (AMD EPYC, Intel Xeon).", "melt, quench and vibrations of the glass with PET-MAD, 6 runs (108 atoms): 3,154 to 3,234 s each on 4 vCPUs (AMD EPYC).", "r²SCAN relaxation of the glass in our DFT code, 6 runs (108 atoms): 109 to 678 s each on 16 vCPUs (AMD EPYC, Intel Xeon).", "levels of the glass in our DFT code, once with HSE06 and twice with dielectric-dependent PBE0, 6 runs (108 atoms): 219 to 726 s each on 16 vCPUs (AMD EPYC, Intel Xeon).", "melt and quench of the film with PET-MAD, 16 runs (138 atoms): 2,340 to 4,537 s each on 4 vCPUs (AMD EPYC).", "relaxation of the sheet on the film with PET-MAD and D3, 16 runs (174 atoms): 453 to 1,020 s each on 4 vCPUs (AMD EPYC).", "r²SCAN+rVV10 relaxation of the stack in our DFT code, 15 runs (174 atoms): 90 to 253 s each on 16 vCPUs (AMD EPYC, Intel Xeon).", "r²SCAN+rVV10 relaxation of the stack in our DFT code, with no result as it stopped with an error, 2 runs: 234 to 244 s each on 16 vCPUs (AMD EPYC)."]}